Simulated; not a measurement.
{"formula": "TiNi2Rh", "space_group": "P4/mmm", "property": "electric field gradients and quadrupole couplings", "method": {"name": "r²SCAN", "program": "our DFT code", "known_error": "In our tests on 74 crystals, none a known magnet or with a U, 83 quadrupole couplings lay typically 10% from the measured ones, but small ones can be far off, and in four salts with nearly degenerate d orbitals Fe's Mössbauer splittings were mostly 1.6 to 3 times too large."}, "notes": ["The gradients are for atoms at rest. Vzz is the tensor's principal value of largest size. A coupling is the size of eQVzz/h, for the isotope's tabulated quadrupole moment Q (Stone, IAEA, INDC(NDS)-0833, 2021).", "The gradient at Ni is less sure than the known error says. In our repeats of gradients over 0.3 × 10²¹ V/m² that passed our other checks, our DFT code's and VASP's sizes differed by over a quarter at 17 of 48 sites of Ni and 12 of 44 of Ir, against 4% of all others.", "The gradients are those of the magnetic state, whose order, uneven filling of the orbitals or slight distortion can give a site a gradient or an asymmetry that the structure's symmetry forbids. Where it makes a site's atoms differ, the largest is given. An NQR line leaves out the hyperfine field of that order, which would split it."], "caution": "Some of these results are doubtful; see the notes after them.", "values": {"sites": {"Ti": {"Vzz_1e21_V_per_m2": 0.77, "asymmetry": 0.0, "Vzz_axis": "along c", "isotope": "49Ti", "quadrupole_coupling_size_MHz": 4.61, "highest_NQR_line_MHz": 0.988}, "Ni": {"Vzz_1e21_V_per_m2": 2.33, "asymmetry": 0.14, "isotope": "61Ni", "quadrupole_coupling_size_MHz": 9.14, "highest_NQR_line_MHz": 4.59}, "Rh": {"Vzz_1e21_V_per_m2": -8.04, "asymmetry": 0.0}}}, "structure": {"cell": {"a": 3.615, "c": 3.774}, "sites": [["Ti", "1a", 0, 0, 0], ["Ni", "2e", 0, 0.5, 0.5], ["Rh", "1c", 0.5, 0.5, 0]], "relaxed_in": "r²SCAN", "starting_structure": "a calculated one from the Alexandria database"}, "ground_state": {"method": "r²SCAN", "program": "our DFT code", "energy_above_hull_meV_per_atom": 0, "magnetic_order": "ferromagnetic"}, "notes_on_the_results": {"notes": ["At Ni and Rh, a coarser mesh of k-points may change the gradient by up to a quarter, or by 0.04 × 10²¹ V/m² where it is small.", "The remaining notes are on the crystal's structure and ground state.", "DFT often gives a metal weak moments that the real one lacks, so this one's may not be real."]}, "run_times": {"this_property": ["Our DFT code, r²SCAN single point with electric field gradients, 2 runs (4 atoms, spin-polarised): 34 s (7,680 k-points) and 76 s (20,328 k-points) on 16 vCPUs (AMD EPYC)."]}}